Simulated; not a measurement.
{"formula": "LiMnO4·3H2O", "space_group": "P6_3mc", "property": "lattice thermal conductivity", "of": {"temperature_K": 300}, "method": {"name": "the phonons' Boltzmann equation with three-phonon, four-phonon and isotope scattering, and wave-like tunnelling between branches, on forces from r²SCAN+rVV10", "program": "The DFT code, phono3py 4.13 and FourPhonon 1.3, with our own scripts for the force constants", "known_error": "In our tests near 300 K, some in PBEsol, crystals that were too anharmonic for this method or had imaginary modes came out at 0.3 to 4 times the measured value."}, "notes": ["The crystal is taken as perfectly ordered, and any mixing of its elements on one kind of site, as in a solid solution, would usually lower the conductivity, and greatly if their masses differ widely.", "An element's sites are numbered in the order in which the structure lists them.", "Wavevectors q are in the reciprocal axes of the conventional cell.", "The remaining notes are on the crystal's structure and ground state.", "The gap in r²SCAN+rVV10 is typically 20 to 30% too narrow, by our tests."], "caution": "Some of these results are doubtful; see the notes after them.", "structure": {"cell": {"a": 7.6, "c": 5.236}, "sites": [["Li", "2a", 0, 0, 0], ["Mn", "2b", "1/3", "2/3", 0.2407], ["O", "2b", "1/3", "2/3", 0.9378], ["O", "6c", 0.1233, 0.8767, 0.7491], ["O", "6c", 0.4481, 0.5519, 0.3411], ["H", "12d", 0.0663, 0.3357, 0.763]], "relaxed_in": "r²SCAN+rVV10", "starting_structure": "a calculated one from the Materials Project"}, "values": {"conductivity_W_per_m_K": null}, "ground_state": {"method": "r²SCAN+rVV10", "program": "dft", "energy_above_hull_meV_per_atom": 46, "magnetic_order": "none"}, "notes_on_the_results": {"notes": ["The conductivity isn't settled, since the calculation gives its phonons a mean width of 31.0% of their frequencies, counting none as over 100%, which is too wide for the method, whose limit is 8%. That width may be the method's error, since the crystal has stiff bonds, with phonons up to 3674 cm⁻¹, and where such bonds swing, as in a molecular ion, this method can overstate four-phonon scattering. Without four-phonon scattering, whose calculated rates are unsure once they are so high, the mean width would be 4.5%. The fitted force constants give no imaginary phonon.", "Much of the heat would pass by tunnelling between modes, which this method overestimates in a crystal of weakly bound layers, chains or molecules. The solution itself came to 1.74 W/(m K), as a mean over directions. That and the figures below may be far off, and count as no values. In our tests, crystals that were too anharmonic mostly came out at 0.4 to 0.9 times their measured conductivities, but CuI at 4 times. The force constants were fitted to the forces in 48 randomly displaced supercells, with Born charges found by perturbation theory with r²SCAN.", "By direction, the solution came to 1.99 W/(m K) in the plane of a and b, and 1.24 along c. The lowest isn't settled, since much of it is tunnelling between modes, which this method overestimates across weakly bound layers or chains. The middle principal value, 1.99, may be too high, since 64% of it is tunnelling between modes, which this method overestimates across weakly bound chains or molecules.", "The heat capacity is 2.77 MJ/(m³ K). In displacements as large as classical thermal motion's, the cubic forces are 17% of the harmonic ones. The strongest bonds set that figure, which says little of a loosely held atom. Over all the modes, most of which carry little heat, the phonons' widths are on average 31.0% of their frequencies, and would be 4.5% without four-phonon scattering. Four-phonon collisions make 39% of the scattering of those that carry the heat.", "Half of the heat is carried by phonons below 60 cm⁻¹, and nine tenths below 160, in a spectrum that reaches 3674 and whose widest gap runs from 1676 to 3582. Half is carried by free paths of over 3.8 nm, in modes that hold 1.3% of the heat capacity. Half is carried by phonons that are faster than 2.4 km/s, and half by those that live longer than 1.7 ps. These medians follow whichever modes still carry the heat, so more scattering can raise them.", "By frequency, 33% of the heat is carried below 50 cm⁻¹, and from there, in steps of 25 cm⁻¹, the shares are 31, 13, 6, 2, 6, 3 and 1%, with 4% above 225. By branch, counted from the lowest at each wavevector, the first 6 carry 19, 23, 23, 2, 4 and 3%, and the other 84 together 25%.", "These are the 8 modes with the largest shares of the heat on this mesh of 175 wavevectors, each with its number of equivalent wavevectors, its frequency, speed and lifetime, and their joint share: branch 3 at q = (1/5, 0, 1/7), ×12, 60 cm⁻¹, 3.9 km/s, 2.3 ps, 7.8%; branch 1 at q = (1/5, 0, 0), ×6, 25 cm⁻¹, 2.4 km/s, 9.2 ps, 7.0%; branch 2 at q = (1/5, 0, 0), ×6, 31 cm⁻¹, 2.9 km/s, 5.8 ps, 6.3%; branch 2 at q = (1/5, 0, 1/7), ×12, 37 cm⁻¹, 2.7 km/s, 3.7 ps, 6.0%; branch 3 at q = (1/5, 0, 0), ×6, 52 cm⁻¹, 3.9 km/s, 2.7 ps, 5.3%; branch 1 at q = (1/5, 0, 1/7), ×12, 35 cm⁻¹, 2.1 km/s, 3.5 ps, 3.6%; branch 3 at q = (1/5, 0, 2/7), ×12, 72 cm⁻¹, 3.0 km/s, 1.6 ps, 2.5%; branch 3 at q = (0, 0, 1/7), ×2, 35 cm⁻¹, 3.0 km/s, 4.8 ps, 1.9%. The modes nearest Γ also stand for the longer waves that the mesh misses, so their shares, and those of the lowest frequencies, depend on the mesh. The four-phonon rates are sampled at random, so the lifetime and share of a mode that is scattered mostly that way can be far off.", "It would be 45% higher without four-phonon scattering, the same with one isotope of each element, and the same by relaxation times, which treat every collision as resisting the flow. Tunnelling between modes gives 56% of it, or 0.98 W/(m K), which is left out of the shares of the heat above. Our own correction for the longest sound waves, which phono3py's mesh samples poorly, gives 7% of the conductivity. In grains of 100 nm, whose walls scatter every phonon, it is 1.68 W/(m K), or 97% as much. That includes 0.98 W/(m K) of tunnelling, which was calculated again with the walls' scattering added to the modes' widths. Of the heat in those grains, tunnelling aside, half is carried below 60 cm⁻¹ and nine tenths below 169, and the lowest three branches carry 63%. Tunnelling isn't calculated again for the mean values without four-phonon scattering and with one isotope of each element, but is held at 0.98 W/(m K).", "By the fitted force constants, the lowest optical mode at Γ is 73 cm⁻¹, moving the atoms mostly along c, with 73% of its kinetic energy on O (55% on O2 and 14% on O3) and 15% on Mn; and the lowest mode of the waves that double the cell, at M, is 54 cm⁻¹, moving the atoms mostly along c, with 78% of its kinetic energy on O (72% on O2) and 11% on Li. A mode can be low because its atoms are heavy, so these shares needn't show which atom is held most loosely.", "At 300 K its phonons are strongly damped. Heat then also shifts their frequencies, which is left out, and can change the value by a third or more. The widths and the four-phonon share may be too high, and the conductivity too low, since the crystal has stiff bonds, with phonons up to 3674 cm⁻¹, and where such bonds swing, as in a molecular ion, this method can overstate four-phonon scattering. Hydrogen's zero-point motion is large, and its effect on the force constants is left out. In our test, r²SCAN gave LiH 1.5 times its measured conductivity, and NaH 3 times a pressed pellet's.", "A separate calculation of its harmonic spectrum, by frozen waves, found no imaginary mode at its own wavevectors."]}, "run_times": {"this_property": ["Drawing of randomly displaced supercells: 4 s on 4 vCPUs (AMD EPYC).", "r²SCAN+rVV10 single point, 52 runs: from 6 s (90 atoms, 4 k-points) to 21 s (150 atoms, 2×2×2 k-mesh) on 16 vCPUs (AMD EPYC), summing to 9.3 min.", "r²SCAN DFPT permittivity and Born charges with their ground state (30 atoms, 80 k-points, further k-points of its own for the field's response): 18 s on 16 vCPUs (AMD EPYC).", "phono3py and FourPhonon, phonon Boltzmann transport with three-phonon scattering and randomly sampled four-phonon processes, after a fit of force constants to given forces (30 atoms, 175 three-phonon q-points): 5.1 min on 16 vCPUs (AMD EPYC).", "Together these used 3.9 vCPU-hours."]}}